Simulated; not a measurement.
{"formula": "ErBiW2O9", "space_group": "Pnma", "property": "cell", "units": {"volume": "Å³ per atom", "a": "Å", "b": "Å", "c": "Å"}, "notes": ["A calculated cell leaves out zero-point and thermal expansion, unless its method names them.", "The starting structure is a calculated one from the Materials Project, with 52 atoms in the primitive cell.", "Our PAW files hold the 4f electrons of Er in the core, as those of a trivalent ion, so its 4f moments and levels are left out unless a method treats that shell by name.", "The ground states with a U are in PBE+U (U = 6.2 eV on W).", "A method without structure_from relaxed the crystal itself. Its time sums all of its runs on this crystal, with any search of magnetic orders. A method with structure_from starts from that ground state, whose runs its time leaves out, and so does one with relaxed_again_from, which then relaxes the crystal by its own method. Runs on elements and free atoms, which many crystals share, are mostly left out too. Machines differ, so like runs' times can differ severalfold. K-points are counted before symmetry."], "calculated": {"the local density approximation": [{"method": "LDA", "program": "our DFT code", "values": {"volume": 13.05, "a": 31.571, "b": 5.567, "c": 3.861}, "vCPU_hours": 2.9, "longest_run": "Our DFT code, LDA relaxation (52 atoms, 18 k-points, 10 steps): 3.2 min on 16 vCPUs (Intel Xeon)"}], "GGAs": [{"method": "AM05", "program": "VASP 6.6.1", "values": {"volume": 13.58, "a": 32.042, "b": 5.637, "c": 3.91}}, {"method": "BLYP", "program": "our DFT code", "values": {"volume": 14.51, "a": 32.73, "b": 5.764, "c": 4}, "vCPU_hours": 3.5, "longest_run": "Our DFT code, BLYP relaxation (52 atoms, 20 k-points, 23 steps): 8.9 min on 16 vCPUs (AMD EPYC)"}, {"method": "PBE", "program": "VASP 6.6.1", "values": {"volume": 14.03, "a": 32.357, "b": 5.696, "c": 3.959}}, {"method": "PBE", "program": "our DFT code", "values": {"volume": 14.02, "a": 32.335, "b": 5.693, "c": 3.961}, "vCPU_hours": 3.6, "longest_run": "Our DFT code, PBE relaxation (52 atoms, 20 k-points, 21 steps): 7.6 min on 16 vCPUs (Intel Xeon)"}, {"method": "PBEsol", "program": "our DFT code", "values": {"volume": 13.46, "a": 31.915, "b": 5.62, "c": 3.903}, "vCPU_hours": 1.7, "longest_run": "Our DFT code, PBEsol relaxation (52 atoms, 20 k-points, 18 steps): 2.8 min on 16 vCPUs (AMD EPYC)"}, {"method": "PBEsol", "program": "VASP 6.6.1", "values": {"volume": 13.48, "a": 31.941, "b": 5.624, "c": 3.903}}, {"method": "revPBE", "program": "our DFT code", "values": {"volume": 14.39, "a": 32.576, "b": 5.731, "c": 4.008}, "vCPU_hours": 1.9, "longest_run": "Our DFT code, revPBE relaxation (52 atoms, 20 k-points, 23 steps): 4.0 min on 16 vCPUs (AMD EPYC)"}, {"method": "RPBE", "program": "our DFT code", "values": {"volume": 14.53, "a": 32.643, "b": 5.743, "c": 4.03}, "vCPU_hours": 2.0, "longest_run": "Our DFT code, RPBE relaxation (52 atoms, 20 k-points, 25 steps): 4.5 min on 16 vCPUs (AMD EPYC)"}], "GGAs with dispersion forces": [{"method": "BEEF-vdW", "program": "VASP 6.6.1", "values": {"volume": 14.21, "a": 32.383, "b": 5.707, "c": 3.997}}, {"method": "optB86b-vdW", "program": "VASP 6.6.1", "values": {"volume": 13.65, "a": 31.985, "b": 5.646, "c": 3.931}}, {"method": "optB88-vdW", "program": "VASP 6.6.1", "values": {"volume": 13.79, "a": 32.101, "b": 5.669, "c": 3.94}}, {"method": "PBE+D3", "program": "our DFT code", "values": {"volume": 13.72, "a": 32.053, "b": 5.652, "c": 3.939}, "vCPU_hours": 2.9, "longest_run": "Our DFT code, PBE+D3 relaxation (52 atoms, 20 k-points, 19 steps): 7.3 min on 16 vCPUs (AMD EPYC)"}, {"method": "rev-vdW-DF2", "program": "VASP 6.6.1", "values": {"volume": 13.69, "a": 32.03, "b": 5.654, "c": 3.931}}, {"method": "revPBE+D3", "program": "our DFT code", "values": {"volume": 13.77, "a": 32.029, "b": 5.653, "c": 3.954}, "vCPU_hours": 2.9, "longest_run": "Our DFT code, revPBE+D3 relaxation (52 atoms, 20 k-points, 19 steps): 6.5 min on 16 vCPUs (AMD EPYC)"}, {"method": "rVV10", "program": "VASP 6.6.1", "values": {"volume": 14.04, "a": 32.302, "b": 5.705, "c": 3.963}}, {"method": "vdW-DF-cx", "program": "VASP 6.6.1", "values": {"volume": 13.53, "a": 31.908, "b": 5.627, "c": 3.919}}, {"method": "vdW-DF2", "program": "VASP 6.6.1", "values": {"volume": 14.64, "a": 32.742, "b": 5.787, "c": 4.018}}, {"method": "vdW-DF3-opt2", "program": "VASP 6.6.1", "values": {"volume": 13.63, "a": 31.977, "b": 5.646, "c": 3.924}}], "meta-GGAs": [{"method": "LAK", "program": "VASP 6.6.1", "values": {"volume": 13.9, "a": 31.964, "b": 5.667, "c": 3.992}}, {"method": "MS2", "program": "VASP 6.6.1", "values": {"volume": 13.48, "a": 31.857, "b": 5.618, "c": 3.917}}, {"method": "revTPSS", "program": "VASP 6.6.1", "values": {"volume": 13.68, "a": 32.033, "b": 5.636, "c": 3.939}}, {"method": "r²SCAN", "program": "our DFT code", "values": {"volume": 13.57, "a": 31.866, "b": 5.627, "c": 3.935}}, {"method": "r²SCAN", "program": "VASP 6.6.1", "values": {"volume": 13.58, "a": 31.889, "b": 5.633, "c": 3.93}}, {"method": "r²SCAN+D3", "program": "our DFT code", "values": {"volume": 13.44, "a": 31.749, "b": 5.608, "c": 3.925}, "vCPU_hours": 1.0, "longest_run": "Our DFT code, r²SCAN+D3 single point with band energies (52 atoms, 20 k-points, bands at 51 k-points): 67 s on 16 vCPUs (Intel Xeon)"}, {"method": "r²SCAN+D4", "program": "our DFT code", "values": {"volume": 13.5, "a": 31.817, "b": 5.62, "c": 3.927}, "vCPU_hours": 0.76, "longest_run": "Our DFT code, r²SCAN+D4 relaxation (52 atoms, 20 k-points, 13 steps): 41 s on 16 vCPUs (AMD EPYC)"}, {"method": "r²SCAN+rVV10", "program": "our DFT code", "values": {"volume": 13.39, "a": 31.696, "b": 5.602, "c": 3.922}}, {"method": "SCAN", "program": "VASP 6.6.1", "values": {"volume": 13.46, "a": 31.71, "b": 5.603, "c": 3.94}}], "functionals with a Hubbard U": [{"method": "PBE+U", "program": "our DFT code", "values": {"volume": 14.01, "a": 32.497, "b": 5.711, "c": 3.926}, "vCPU_hours": 2.8, "longest_run": "Our DFT code, PBE+U relaxation (52 atoms, 20 k-points, 17 steps): 3.3 min on 16 vCPUs (AMD EPYC)"}], "hybrid functionals": [{"method": "B3LYP", "program": "our DFT code", "values": {"volume": 14.04, "a": 32.319, "b": 5.696, "c": 3.967}, "vCPU_hours": 25, "longest_run": "Our DFT code, B3LYP relaxation (52 atoms, 12 k-points, 11 steps): 29 min on 32 vCPUs (Intel Xeon)"}, {"method": "HSE06", "program": "our DFT code", "values": {"volume": 13.6, "a": 31.971, "b": 5.631, "c": 3.929}}, {"method": "HSE06+D3", "program": "our DFT code", "values": {"volume": 13.25, "a": 31.651, "b": 5.58, "c": 3.902}, "vCPU_hours": 13, "longest_run": "Our DFT code, HSE06+D3 relaxation (52 atoms, 12 k-points, 6 steps): 12 min on 32 vCPUs (Intel Xeon)"}, {"method": "HSEsol", "program": "our DFT code", "values": {"volume": 13.22, "a": 31.681, "b": 5.583, "c": 3.888}, "vCPU_hours": 28, "longest_run": "Our DFT code, HSEsol relaxation (52 atoms, 12 k-points, 8 steps): 34 min on 32 vCPUs (Intel Xeon)"}, {"method": "PBE0", "program": "our DFT code", "values": {"volume": 13.6, "a": 31.959, "b": 5.629, "c": 3.93}, "vCPU_hours": 13, "longest_run": "Our DFT code, PBE0 relaxation (52 atoms, 12 k-points, 9 steps): 14 min on 32 vCPUs (AMD EPYC)"}, {"method": "r²SCAN0", "program": "our DFT code", "values": {"volume": 13.35, "a": 31.668, "b": 5.593, "c": 3.92}, "vCPU_hours": 16, "longest_run": "Our DFT code, r²SCAN0 single point with band energies (52 atoms, 18 k-points, bands at 6 k-points): 14 min on 32 vCPUs (Intel Xeon)"}, {"method": "r²SCANh", "program": "our DFT code", "values": {"volume": 13.48, "a": 31.783, "b": 5.612, "c": 3.929}, "vCPU_hours": 11, "longest_run": "Our DFT code, r²SCANh relaxation (52 atoms, 12 k-points, 7 steps): 13 min on 32 vCPUs (AMD EPYC)"}]}, "without_a_value": [{"methods": ["HSE06 in VASP"], "why": "Our set-up doesn't run it."}, {"methods": ["r²SCAN in ABINIT"], "why": "Our set-up doesn't run it."}, {"methods": ["r²SCAN-L in VASP"], "why": "Our set-up doesn't run it."}, {"methods": ["OFR2 in VASP"], "why": "Our set-up doesn't run it."}]}